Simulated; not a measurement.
{"formula": "C18H14N4", "space_group": "P-1", "property": "electric field gradients and quadrupole couplings", "method": {"name": "r²SCAN+rVV10", "program": "dft", "known_error": "In our tests on 74 crystals, 83 quadrupole couplings of various elements lay typically 10% from the measured ones, and within 25% four times in five, though small ones can be far off."}, "notes": ["The gradients are for atoms at rest. Vzz is the tensor's principal value of largest size. A coupling is the size of eQVzz/h, for the isotope's tabulated quadrupole moment Q (Stone, IAEA, INDC(NDS)-0833, 2021). A site's number counts its element's sites in the structure's order.", "Our tests had no ²H, and no ¹⁴N in a molecule. Where water or a CH₃, NH₃ or NH₄ group turns, a measured coupling is an average, and can be far smaller.", "The remaining notes are on the crystal's structure and ground state.", "In a crystal of molecules, the gap in r²SCAN+rVV10 was typically 35 to 45% narrower than by G₀W₀ in our tests."], "structure": {"cell": {"a": 4.636, "b": 6.848, "c": 11.512, "alpha": 78.11, "beta": 86.59, "gamma": 72.92}, "sites": [["C", "2i", 0.0246, 0.0784, 0.1923], ["C", "2i", 0.0524, 0.2762, 0.6559], ["C", "2i", 0.1035, 0.841, 0.3844], ["C", "2i", 0.131, 0.0398, 0.8466], ["C", "2i", 0.1412, 0.0192, 0.3081], ["C", "2i", 0.1686, 0.2193, 0.7712], ["C", "2i", 0.2963, 0.1431, 0.3489], ["C", "2i", 0.3268, 0.3509, 0.8101], ["C", "2i", 0.4299, 0.5417, 0.0549], ["H", "2i", 0.0602, 0.2153, 0.134], ["H", "2i", 0.0853, 0.4141, 0.5978], ["H", "2i", 0.1986, 0.7963, 0.473], ["H", "2i", 0.2289, -0.0054, 0.9349], ["H", "2i", 0.1938, 0.6311, 0.0352], ["H", "2i", 0.3654, 0.4785, 0.7416], ["H", "2i", 0.4301, 0.4115, 0.129], ["N", "2i", 0.4141, 0.3197, 0.9168], ["N", "2i", 0.4188, 0.2466, 0.3818]], "relaxed_in": "r²SCAN+rVV10", "starting_structure": "a measured one from the Crystallography Open Database"}, "values": {"sites": {"C1": {"Vzz_1e21_V_per_m2": 2.99, "asymmetry": 0.29}, "C2": {"Vzz_1e21_V_per_m2": 3.2, "asymmetry": 0.08}, "C3": {"Vzz_1e21_V_per_m2": 3.18, "asymmetry": 0.28}, "C4": {"Vzz_1e21_V_per_m2": 3.27, "asymmetry": 0.13}, "C5": {"Vzz_1e21_V_per_m2": -2.12, "asymmetry": 0.25}, "C6": {"Vzz_1e21_V_per_m2": 3.04, "asymmetry": 0.23}, "C7": {"Vzz_1e21_V_per_m2": -3.73, "asymmetry": 0.06}, "C8": {"Vzz_1e21_V_per_m2": 3.46, "asymmetry": 0.04}, "C9": {"Vzz_1e21_V_per_m2": 1.97, "asymmetry": 0.46}, "H1": {"Vzz_1e21_V_per_m2": 2.84, "asymmetry": 0.08, "isotope": "2H", "quadrupole_coupling_size_MHz": 0.196, "highest_NQR_line_MHz": 0.151}, "H2": {"Vzz_1e21_V_per_m2": 2.88, "asymmetry": 0.08, "isotope": "2H", "quadrupole_coupling_size_MHz": 0.199, "highest_NQR_line_MHz": 0.153}, "H3": {"Vzz_1e21_V_per_m2": 2.76, "asymmetry": 0.07, "isotope": "2H", "quadrupole_coupling_size_MHz": 0.191, "highest_NQR_line_MHz": 0.146}, "H4": {"Vzz_1e21_V_per_m2": 2.77, "asymmetry": 0.05, "isotope": "2H", "quadrupole_coupling_size_MHz": 0.191, "highest_NQR_line_MHz": 0.146}, "H5": {"Vzz_1e21_V_per_m2": 2.65, "asymmetry": 0.03, "isotope": "2H", "quadrupole_coupling_size_MHz": 0.183, "highest_NQR_line_MHz": 0.139}, "H6": {"Vzz_1e21_V_per_m2": 2.5, "asymmetry": 0.08, "isotope": "2H", "quadrupole_coupling_size_MHz": 0.173, "highest_NQR_line_MHz": 0.133}, "H7": {"Vzz_1e21_V_per_m2": 2.6, "asymmetry": 0.05, "isotope": "2H", "quadrupole_coupling_size_MHz": 0.179, "highest_NQR_line_MHz": 0.137}, "N1": {"Vzz_1e21_V_per_m2": -9.46, "asymmetry": 0.33, "Vzz_axis": "at 51° to its shortest bond (to C)", "isotope": "14N", "quadrupole_coupling_size_MHz": 4.68, "highest_NQR_line_MHz": 3.89}, "N2": {"Vzz_1e21_V_per_m2": -7.89, "asymmetry": 0.11, "Vzz_axis": "towards a neighbouring C", "isotope": "14N", "quadrupole_coupling_size_MHz": 3.9, "highest_NQR_line_MHz": 3.03}}}, "ground_state": {"method": "r²SCAN+rVV10", "program": "dft", "energy_above_hull_meV_per_atom": 253, "magnetic_order": "none"}, "notes_on_the_results": {"notes": ["By Löwdin's projections, N1's p orbital along the axis of Vzz holds 1.60 electrons, and the two across it 1.14 each on average; N2's p orbital along the axis of Vzz holds 1.49 electrons, and the two across it 1.12 each on average. These counts move charge from anions to cations, so they compare only between sites with like neighbours, and to about 0.03 electron. In our tests such counts followed large changes of a gradient, but not always those of about 10%."]}, "run_times": {"this_property": ["r²SCAN+rVV10 single point with electric field gradients (36 atoms, 140 k-points): 18 s on 16 vCPUs (AMD EPYC).", "r²SCAN+rVV10 single point (36 atoms, 140 k-points): 27 s on 16 vCPUs (AMD EPYC).", "Together these used 12 vCPU-minutes."]}}